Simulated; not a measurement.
{"formula": "Ni2MnSe6", "space_group": "C2/m", "property": "electric field gradients and quadrupole couplings", "method": {"name": "r²SCAN+rVV10", "program": "our DFT code", "known_error": "In our tests on 74 crystals, none a known magnet or with a U, 83 quadrupole couplings lay typically 10% from the measured ones, but small ones can be far off, and in four salts with nearly degenerate d orbitals Fe's Mössbauer splittings were mostly 1.6 to 3 times too large."}, "notes": ["The gradients are for atoms at rest. Vzz is the tensor's principal value of largest size. A coupling is the size of eQVzz/h, for the isotope's tabulated quadrupole moment Q (Stone, IAEA, INDC(NDS)-0833, 2021). A site's number counts its element's sites in the structure's order.", "The gradient at Ni is less sure than the known error says. In our repeats of gradients over 0.3 × 10²¹ V/m² that passed our other checks, our DFT code's and VASP's sizes differed by over a quarter at 17 of 48 sites of Ni and 12 of 44 of Ir, against 4% of all others.", "The gradients are those of the magnetic state, whose order, uneven filling of the orbitals or slight distortion can give a site a gradient or an asymmetry that the structure's symmetry forbids. Where it makes a site's atoms differ, the largest is given. An NQR line leaves out the hyperfine field of that order, which would split it.", "The remaining notes are on the crystal's structure and ground state.", "Without a U, r²SCAN+rVV10 can turn an insulating sulfide or selenide with moments into a metal, as r²SCAN did GaV₄S₈ in our tests, though most such metals had no gap in HSE06 either.", "r²SCAN+rVV10 can give a metal moments that are too large, or that the real one lacks, and can choose the wrong order."], "caution": "Some of these results are doubtful; see the notes after them.", "values": {"sites": {"Ni": {"Vzz_1e21_V_per_m2": 0.75, "asymmetry": 0.1, "isotope": "61Ni", "quadrupole_coupling_size_MHz": 2.94, "highest_NQR_line_MHz": 1.47}, "Mn": {"Vzz_1e21_V_per_m2": 0.96, "asymmetry": 0.47, "Vzz_axis": "at 68° to its shortest bond (to Se)", "isotope": "55Mn", "quadrupole_coupling_size_MHz": 7.62, "highest_NQR_line_MHz": 2.2}, "Se1": {"Vzz_1e21_V_per_m2": 1.67, "asymmetry": 0.54}, "Se2": {"Vzz_1e21_V_per_m2": -9.89, "asymmetry": 0.37}, "Se3": {"Vzz_1e21_V_per_m2": 7.95, "asymmetry": 0.1}}}, "structure": {"cell": {"a": 11.382, "b": 3.516, "c": 11.525, "beta": 128.93}, "sites": [["Ni", "4i", 0.3326, 0, 0.6658], ["Mn", "2a", 0, 0, 0], ["Se", "4i", 0.1004, 0, 0.4208], ["Se", "4i", 0.2449, 0, 0.255], ["Se", "4i", 0.4239, 0, 0.091]], "relaxed_in": "r²SCAN+rVV10", "starting_structure": "a calculated one from the Alexandria database"}, "ground_state": {"method": "r²SCAN+rVV10", "program": "our DFT code", "energy_above_hull_meV_per_atom": 35, "magnetic_order": "ferromagnetic", "kind_of_order_is_decided_in_this_method": false}, "notes_on_the_results": {"notes": ["By Löwdin's projections, Mn's d orbitals hold 5.44 electrons, and dxy + dx²−y² − (dxz + dyz)/2 − dz² is +0.01, with z along the axis of Vzz. These counts move charge from anions to cations, so they compare only between sites with like neighbours, and to about 0.03 electron. A positive imbalance makes Vzz more positive, but uneven p orbitals, which aren't counted, often outweigh it.", "At Ni, Se1, Se2 and Se3, a coarser mesh of k-points may change the gradient by up to a quarter, or by 0.04 × 10²¹ V/m² where it is small.", "The remaining notes are on the crystal's structure and ground state.", "The magnetic order is undecided, since the lowest states are too close to rank with confidence."]}, "run_times": {"this_property": ["Our DFT code, r²SCAN+rVV10 single point with electric field gradients, 2 runs (9 atoms, spin-polarised): 95 s (972 k-points) and 3.0 min (2,304 k-points) on 16 vCPUs (AMD EPYC).", "Our DFT code, r²SCAN+rVV10 single point (9 atoms, 540 k-points, spin-polarised): 57 s on 16 vCPUs (AMD EPYC).", "Together these used 89 vCPU-minutes."]}}